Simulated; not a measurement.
{"formula": "GaTe", "space_group": "P6_3/mmc", "property": "a calculation that gave no result", "of": {"calculation": "the electrons' response", "settings": {"functional": "hse06"}}, "method": {"name": "the electrons' response in HSE06, for the crystal as relaxed in r²SCAN+rVV10", "program": "dft"}, "notes": ["The remaining notes are on the crystal's structure and ground state.", "Without spin–orbit coupling, a narrow gap in r²SCAN+rVV10 of a compound of Sb, Te, Hg or Tl can be too wide as well as too narrow."], "structure": {"cell": {"a": 4.068, "c": 16.987}, "sites": [["Ga", "4f", "1/3", "2/3", 0.1786], ["Te", "4f", "1/3", "2/3", 0.6044]], "relaxed_in": "r²SCAN+rVV10", "starting_structure": "a calculated one from the Materials Project"}, "ground_state": {"method": "r²SCAN+rVV10", "program": "dft", "energy_above_hull_meV_per_atom": 0, "magnetic_order": "none"}, "notes_on_the_results": {"notes": ["It was stopped before it finished."]}, "run_times": {"this_calculation": ["HSE06 single point (8 atoms, 54 k-points): 39 s on 16 vCPUs (AMD EPYC).", "HSE06 DFPT permittivity and Born charges with their ground state (8 atoms, 54 k-points): 6.0 min on 16 vCPUs (AMD EPYC).", "HSE06 DFPT permittivity and Born charges with their ground state, unfinished (8 atoms, 162 k-points): 5.0 h on 16 vCPUs (AMD EPYC).", "Together these used 82 vCPU-hours."]}}